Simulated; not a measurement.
{"formula": "Sc4TiRu5", "space_group": "P4/mmm", "property": "Bader charges", "method": {"name": "r²SCAN, with Bader's analysis of the density", "program": "our DFT code", "known_error": "In our tests on over 100 crystals, our DFT code's and VASP's mean charges of an element differed by 0.01 e in the median, and by about 0.3 e at most, in perchlorates, where our DFT code's match a calculation with all the electrons."}, "notes": ["Sites are numbered by element in the order of the structure's list, and are given only where an element's atoms differ by 0.05 e or more.", "A Bader charge is not an oxidation state: in a salt it's usually smaller, and in an alloy it also counts how the atoms share the space.", "Our own script averages the atoms' charges, and gives any maximum of the density on a bond between two like atoms of a non-metal or metalloid to those atoms.", "Electrons between the atoms, as in an electride, count as an atom's unless the density has a maximum there."], "structure": {"cell": {"a": 3.159, "c": 15.903}, "sites": [["Sc", "2g", 0, 0, 0.1976], ["Sc", "2g", 0, 0, 0.3991], ["Ti", "1a", 0, 0, 0], ["Ru", "1d", 0.5, 0.5, 0.5], ["Ru", "2h", 0.5, 0.5, 0.0921], ["Ru", "2h", 0.5, 0.5, 0.2971]], "relaxed_in": "r²SCAN", "starting_structure": "a calculated one from the Alexandria database"}, "values": {"mean_charges_e": {"Sc": 1.48, "Ti": 1.43, "Ru": -1.47}, "charges_of_unlike_sites_e": {"Ru1": -1.49, "Ru2": -1.42, "Ru3": -1.5}, "mean_basin_volumes_Å3": {"Sc": 9.9, "Ti": 9.5, "Ru": 21.9}}, "ground_state": {"method": "r²SCAN", "program": "our DFT code", "energy_above_hull_meV_per_atom": 5, "magnetic_order": "none"}, "run_times": {"this_property": ["Our DFT code, r²SCAN single point with Bader charges (10 atoms, 576 k-points): 24 s on 4 vCPUs (AMD EPYC)."]}}